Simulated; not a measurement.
{"property": "binding of a point defect to a dislocation", "host": "SiC", "host_structure": "zinc-blende", "dislocation": "perfect screw dislocation", "burgers_vector": "1/2⟨110⟩, 3.08 Å long", "line": "⟨110⟩", "form": "glide set, reconstructed with a double period, which in r²SCAN lies 0.05 eV/Å above the lowest form found", "defect": "Cu in place of Si", "series": ["Substitutes for Si, and its vacancy, at the perfect screw dislocation (glide set) in 3C-SiC, by defect", "Cu in place of Si at the dislocations of 3C-SiC, by dislocation"], "definition": "The defect's energy in the perfect crystal less that at its best place found at the core, each over the same cell without it, so that a positive value means attraction. The defect is defined by the atoms added and removed, and may take any shape. The main value has the Fermi level at the middle of each method's own gap, and on each side the charge that HSE06 makes stable there, among those found. The cores' own bands keep their filling.", "cell": "A periodic cell of 576 atoms, 12.3 Å long along the line, has two straight dislocations of opposite sign. Each lies 15 Å from the nearest other, and the cell was strained to cancel its mean stress, except along the line. They were begun undissociated, and the cell is too small for widely split partials. One dislocation takes the defect.", "method": "Plane-wave PAW DFT in our DFT code, at 0 K, with no vibrations or spin–orbit coupling. Every run has a cutoff of 330 eV (the middle of its fade, and below the program's default for many elements) and Gaussian smearing of 0.01 eV. r²SCAN relaxed the structures, at its own lattice. The values in HSE06 and a dielectric-dependent r²SCAN hybrid (15.3% exact exchange, which is 1/ε∞ in r²SCAN) are single points on those. Each supercell's energy follows our DFT code's search for lower electronic states, magnetic ones included. The reference is a perfect supercell of 576 atoms with the same length along the line. Forces are under 0.02 eV/Å, at the k-point (¼, ¼, ¼). Charged cells have Kumagai and Oba's correction, with r²SCAN's static permittivity (a mean of 9.8), and the two cells are aligned by the potential at the atoms farthest from the cores. A charge counts only where our own test finds its carriers bound to the defect, and not spread through the cell or along a core. A carrier that only a hybrid's own relaxation would trap is missed.", "search": "At the core the learned potential PET-MAD made 62 relaxations, from unlike sites and from random leaps. At each charge of the main search another learned potential relaxed 41 starts. DFT relaxed 26 structures: the lowest of those and some sites picked for their strain or bonding, and at other charges its own lowest and some with a bond opened. The perfect crystal was searched likewise, with 9 in DFT.", "known_errors": "This kind of calculation missed its small check against measurements. In Si, r²SCAN binds neutral O 44% and neutral B 90% more strongly than measured, and neutral Au 53% more weakly, though measurements average over sites. A weaker check of sites, mostly against images of nitride alloys, passed with 9 of 10: in eight cases in GaN, AlN and diamond (four from one experiment) r²SCAN puts the solute on the observed side of the core, as its size alone would, and in GaN it picks the dislocation that gathers more Al, but not the one that gathers more Mg. Binding energies in other hosts, and the charge levels, are unchecked. In 15 repeats, a cell with 1.8 times the atoms changed r²SCAN's binding by 0.025 eV (3%) on average, and by up to 0.08 eV (20%) for a charged dopant in GaAs. In 5, a longer line changed it by 0.016 eV (1%) on average. In 29 random cases, two searches from different seeds, one twice as wide and neither with exchanges of atoms, gave main values within 0.05 eV in 25. For a vacancy and an interstitial in SiC they differed by 0.6 and 0.7 eV (19 and 66%). In 6 cases the energy at some charge differed by over 0.1 eV, so the other charges and the levels are less sure. On 67 bindings in 14 semiconductors, r²SCAN in VASP differed by 0.024 eV (2%) on average, and at most by 0.18 eV (43%), for Cu in InP. That leaves out five in which VASP ended in another spin state, and those in which it gave no value. In 58 tests of r²SCAN, PBEsol and RPBE on small cells, these settings gave forces within 0.5% of those at 600 eV with the default cores.", "charge": {"at_the_core": 0, "in_the_perfect_crystal": 0}, "binding_energy_eV": {"r²SCAN": 2.13, "HSE06": 2.18, "dielectric-dependent r²SCAN hybrid": 2.11}, "agreement": "All find attraction. They span 0.07 eV, or 3% of their mean size.", "by_charge": {"+3": {"r²SCAN at the core": "leaves holes in a band", "r²SCAN in the perfect crystal": "leaves holes in a band"}, "+2": {"r²SCAN at the core": "not calculated", "r²SCAN in the perfect crystal": "4 C at 1.98–2.00 Å, 1.0 μB, and metastable, as freeing carriers to a band gains 0.16 eV"}, "+1": {"r²SCAN at the core": "4 C at 2.00–2.14 Å, 0.0 μB", "r²SCAN in the perfect crystal": "4 C at 1.99–2.01 Å, 2.0 μB", "binding_eV": {"r²SCAN": 2.48, "HSE06": 2.67}}, "0": {"r²SCAN at the core": "4 C at 1.99–2.13 Å, 1.0 μB", "r²SCAN in the perfect crystal": "4 C at 2.00–2.01 Å, 3.0 μB", "binding_eV": {"r²SCAN": 2.13, "HSE06": 2.18}}, "−1": {"r²SCAN at the core": "4 C at 1.99–2.11 Å, 0.0 μB", "r²SCAN in the perfect crystal": "4 C at 2.01 Å, 2.0 μB", "binding_eV": {"r²SCAN": 2.19, "HSE06": 2.24}}, "−2": {"r²SCAN at the core": "4 C at 2.01–2.13 Å, 0.9 μB, but not stable while the clean core is neutral, so the core itself may hold these carriers", "r²SCAN in the perfect crystal": "4 C at 2.02 Å, 1.0 μB"}, "−3": {"r²SCAN at the core": "not calculated", "r²SCAN in the perfect crystal": "4 C at 2.03 Å, 0.0 μB, and metastable, as freeing carriers to a band gains 0.52 eV"}}, "charge_levels": {"about": "Transitions between the charges that count, in eV above the perfect crystal's valence edge, so with no shallow, hydrogen-like ones. HSE06 has only the charges that r²SCAN makes stable, or nearly so, in or near its gap, at the core or in the crystal. The core's are given only within the window in which the clean core stays neutral, as judged by the clean array's bands and by opening a bond to trap two carriers.", "r²SCAN": {"crystal's_gap": 1.72, "in_the_perfect_crystal": {"+1/0": 0.08, "0/−1": 1.1, "−1/−2": 1.68}, "window": [0.28, 1.72], "at_the_core": {"+1/0": 0.43, "0/−1": 1.04}, "binding_eV_with_the_Fermi_level_at_the_window's_ends": [2.28, 2.14]}, "HSE06": {"crystal's_gap": 2.23, "in_the_perfect_crystal": {"+1/0": 0.16, "0/−1": 1.39, "−1/−2": 1.93}, "window": [0.49, 2.23], "at_the_core": {"+1/0": 0.64, "0/−1": 1.32}, "binding_eV_with_the_Fermi_level_at_the_window's_ends": [2.34, 1.94]}}, "by_place": {"about": "r²SCAN's binding at each unlike place that it relaxed, with the charge −1 there and in the perfect crystal.", "columns": ["x from the core's middle (Å)", "y", "the clean site's volume (% over the crystal's)", "nearest atoms", "binding (eV)"], "rows": [[2.0, 0.4, 9.0, "4 C at 1.99–2.11 Å, with 0 μB, for 2 in the crystal", 2.19], [0.4, -2.0, 9.2, "4 C at 1.99–2.12 Å, with 0 μB, for 2 in the crystal", 2.15], [-0.8, 0.6, 18.1, "3 C at 1.92–2.05 Å, with 0 μB, for 2 in the crystal", 1.33], [-0.8, 0.5, 17.9, "3 C at 1.92–2.05 Å, with 0 μB, for 2 in the crystal", 1.29], [-2.3, -2.0, 3.8, "4 C at 1.99–2.10 Å", 1.12], [-3.4, 0.5, -2.3, "4 C at 2.00–2.05 Å, with 0 μB, for 2 in the crystal", 0.74], [7.5, -7.2, 0.3, "4 C at 1.99–2.03 Å", 0.07, "between the dislocations"]]}, "structures_in_r²SCAN": {"about": "Of the main states. Atoms are given in Å from the guest, with z along the line, and at the core y normal to {111}. The crystal's nearest neighbours are 1.89 Å apart. A Löwdin charge depends on its basis, and suits only a comparison of the two places.", "clean_core": {"period_ang": 6.16, "in_6.16_ang_of_line": {"rings_of_3_4_5_or_7_atoms": {"5": 4, "7": 8}, "atoms_without_their_four_usual_neighbours": {"C bonded to 1 C and 3 Si": 2, "Si bonded to 3 C and 1 Si": 2}}, "shortest_and_longest_bonds_ang": {"Si–C": [1.82, 2.04], "C–C": [1.68, 1.68], "Si–Si": [2.52, 2.52]}, "least_and_greatest_bond_angle_deg": [89, 128]}, "at_the_core": {"ang_from_the_core's_middle": 2.0, "clean_site's_Voronoi_volume_percent_over_the_crystal's": 9.0, "clean_site's_neighbours": {"C": 4}, "electron's_potential_energy_at_the_clean_site_over_the_far_atoms'_eV": -0.34, "nearest_atoms": "4 C at 1.99–2.13 Å", "ang_off_its_site": 0.1, "host_atoms_that_moved_over_0.3_bonds": 0, "Lowdin_charge_e": 1.05, "moment_added_to_the_cell_muB": 1.0, "guest's_Hirshfeld_moment_muB": 0.14, "atoms": ["Cu 0.00 0.00 0.00", "C 1.00 -0.53 1.64", "C 1.06 -0.73 -1.56", "C -0.05 1.99 0.67", "C -1.63 -0.75 -1.14", "Si -2.76 0.20 0.01", "Si -0.96 2.52 -0.83", "Si 1.02 -2.41 1.27", "Si 0.11 0.00 -2.94", "Si 2.74 0.02 -1.38", "Si -1.63 -2.54 -0.64", "Si 1.74 2.55 0.48", "C -0.02 1.89 -2.51", "C -1.58 -0.73 -2.71", "Si 2.76 0.07 1.68", "Si 0.15 0.07 3.24", "C -0.76 -3.01 1.05", "Si 1.06 -2.57 -1.80"]}, "in_the_perfect_crystal": {"nearest_atoms": "4 C at 2.00–2.01 Å", "ang_off_its_site": 0.0, "host_atoms_that_moved_over_0.3_bonds": 0, "Lowdin_charge_e": 1.11, "moment_added_to_the_cell_muB": 3.0, "guest's_Hirshfeld_moment_muB": 0.74, "relaxation_volume_from_the_cell's_pressure_ang3": 3.1, "atoms": ["Cu 0.00 0.00 0.00", "C 0.95 -0.67 1.64", "C 0.95 -0.67 -1.64", "C -1.89 -0.67 0.00", "C 0.00 2.01 0.00", "Si -0.01 0.00 3.09", "Si -0.01 0.00 -3.09", "Si 2.68 0.00 1.54", "Si 1.79 2.52 0.00", "Si 0.89 -2.53 1.54", "Si -1.78 -2.53 0.00", "Si 2.68 0.00 -1.54", "Si 0.89 -2.53 -1.54", "Si -0.90 2.52 1.55", "Si -2.67 0.00 1.55", "Si -0.90 2.52 -1.55", "Si -2.67 0.00 -1.55"]}}, "run_times": ["r²SCAN relaxation of the host alone in the dipole's cell, with a search for lower electronic states, in our DFT code (576 atoms): 334 s on 16 vCPUs (AMD EPYC).", "a search of a defect's sites and shapes, with the learned potential PET-MAD, 2 runs (576 atoms): 237 to 344 s each on 16 vCPUs (AMD EPYC).", "r²SCAN relaxation of the defect in the dipole's cell, with a search for lower electronic states, in our DFT code, 26 runs (576 atoms): 31 to 171 s each on one H100.", "relaxations with a learned potential, and not DFT, 12 runs (576 atoms): 5 to 10 s each on one shared H100.", "HSE06 single point of the defect in the dipole's cell, with a search for lower electronic states, in our DFT code, 4 runs (576 atoms): 41 to 73 s each on one H100.", "HSE06 single point of the host alone in the dipole's cell, with a search for lower electronic states, in our DFT code (576 atoms): 31 s on one H100.", "r²SCAN relaxation of carriers that the clean core traps, in the dipole's cell, with a search for lower electronic states, in our DFT code, 4 runs (576 atoms): 308 to 1,838 s each on 16 vCPUs (AMD EPYC).", "HSE06 single point of carriers that the clean core traps, in the dipole's cell, with a search for lower electronic states, in our DFT code (576 atoms): 28 s on one H200.", "HSE06 single point of carriers that the clean core traps, in the dipole's cell, with a search for lower electronic states, in our DFT code (576 atoms): 31 s on one H100.", "dielectric-dependent r²SCAN hybrid single point of the defect in the dipole's cell, with a search for lower electronic states, in our DFT code (576 atoms): 60 s on one H100.", "dielectric-dependent r²SCAN hybrid single point of the host alone in the dipole's cell, with a search for lower electronic states, in our DFT code (576 atoms): 40 s on one H200.", "r²SCAN relaxation of the host alone in the perfect supercell, with a search for lower electronic states, in our DFT code (576 atoms): 245 s on 16 vCPUs (AMD EPYC).", "r²SCAN relaxation of the defect in the perfect supercell, with a search for lower electronic states, in our DFT code, 9 runs (576 atoms): 33 to 216 s each on one H100.", "HSE06 single point of the defect in the perfect supercell, with a search for lower electronic states, in our DFT code, 5 runs (576 atoms): 35 to 96 s each on one H100.", "HSE06 single point of the host alone in the perfect supercell, with a search for lower electronic states, in our DFT code (576 atoms): 29 s on one H200.", "dielectric-dependent r²SCAN hybrid single point of the defect in the perfect supercell, with a search for lower electronic states, in our DFT code (576 atoms): 46 s on one H100.", "dielectric-dependent r²SCAN hybrid single point of the host alone in the perfect supercell, with a search for lower electronic states, in our DFT code (576 atoms): 36 s on one H200."]}